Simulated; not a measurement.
{"formula": "WFe6Al5", "space_group": "Cmmm", "property": "magnetic moments under pressure", "method": {"name": "r²SCAN, from cells of slightly less and more volume with the shape and atoms relaxed, at 0 K", "program": "dft", "known_error": "In our tests of r²SCAN on three strongly magnetic metals, the net moment's fall with pressure was within 12% of the measured one in two of them, but three times too small in YFe₂, and in 29 crystals whose d ln m/d ln V was 1 or more, another meta-GGA found no magnetic order in half, and typically differed by a factor of two in the rest."}, "notes": ["The values leave out spin–orbit coupling.", "The remaining notes are on the crystal's structure and ground state.", "r²SCAN puts the magnetic metals Cr, Fe and Co too low in energy beside many of their compounds, so one that has been made can seem unstable, most of all where that element is among its competing phases.", "r²SCAN can give a metal moments that are too large, or that the real one lacks, and can choose the wrong order."], "structure": {"cell": {"a": 4.152, "b": 12.301, "c": 5.725}, "sites": [["W", "2a", 0, 0, 0], ["Fe", "4l", 0, 0.5, 0.2477], ["Fe", "8n", 0, 0.1668, 0.2536], ["Al", "2d", 0, 0, 0.5], ["Al", "4i", 0, 0.3344, 0], ["Al", "4j", 0, 0.3372, 0.5]], "relaxed_in": "r²SCAN", "starting_structure": "a calculated one from the Alexandria database"}, "values": {"log_moment_slope_with_log_volume": 6.01, "hydrostatic_bulk_modulus_GPa": 120}, "ground_state": {"method": "r²SCAN", "program": "dft", "energy_above_hull_meV_per_atom": 75, "magnetic_order": "antiferromagnetic"}, "notes_on_the_results": {"notes": ["With 2% less and more volume (steps of 0.02 in ln V), and the shape and atoms relaxed, in the same magnetic order, the pressure changes by +2.52 and −2.29 GPa, which is a bulk modulus of 120 GPa. Each 1% of volume changes a by 0.38%, b by 0.33% and c by 0.29%.", "The integral of the spin density's size, which is 0.84 μB per atom, changes by −13.35% when squeezed and by +10.70% when stretched, so d ln m/d ln V is 6.01."]}, "run_times": {"this_property": ["r²SCAN relaxation in a fixed cell, 7 runs (12 atoms, 576 k-points, spin-polarised): from 58 s (2 steps) to 2.0 min (5 steps) on 16 vCPUs (AMD EPYC), summing to 9.6 min."]}}